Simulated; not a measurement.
{"formula": "Li2SrAsH", "space_group": "Cmcm", "property": "relaxed structure and formation energy", "method": {"name": "r²SCAN", "program": "dft", "known_error": "On compounds other than oxides and halides in our tests, it missed measured formation enthalpies by 0.06 eV per atom and volumes by 1.6% on average. Its competing phases and elements may have used any of our builds. Put on one zero, their energies agreed within 0.13 meV per atom in nine of ten, but about one magnetic run in fifty ended in another state."}, "notes": ["A learned potential took the relaxation's first steps, and DFT finished it. No distortion of lower symmetry was looked for, except any that an order of spins or orbitals brings, so the crystal may be unstable against one.", "The hull is built from a list of measured and predicted phases of these elements, in the same method. Most of those were relaxed by a learned potential and then loosely by DFT, which in a few left the potential's cell as it was.", "The formation energy leaves out zero-point energy, which matters with so much hydrogen.", "Our list of phases has no other structure of this formula, so none was compared.", "The gap in r²SCAN is typically 20 to 30% too narrow, by our tests."], "values": {"formation_energy_eV_per_atom": -0.888, "energy_above_hull_meV_per_atom": 25, "cohesive_energy_eV_per_atom": 2.92, "band_gap_eV": 1.64, "gap_is_direct": false, "least_direct_gap_eV": 1.97, "density_g_per_cm3": 3.42, "volume_Å3_per_atom": 17.22, "magnetic_order": "none", "dimensions_of_bonding": 3, "is_polar": false, "nearest_neighbours_Å": {"Li–H": 1.9, "Li–As": 2.58, "Sr–H": 2.89}, "neighbours": {"Li": "1 H at 1.90 Å and 3 As (2 at 2.58 and 1 at 2.64 Å) [LiHAs₃ tetrahedron]", "Sr": "4 H at 2.89 Å and 3 As (1 at 3.13 and 2 at 3.23 Å) [2 more As at 4.02 Å]", "As": "6 Li (4 at 2.58 and 2 at 2.64 Å) and 3 Sr (1 at 3.13 and 2 at 3.23 Å)", "H": "2 Li at 1.90 Å (180° apart) and 4 Sr at 2.89 Å"}, "shortest_distances_of_other_pairs_Å": {"Li–Li": 2.74, "Li–Sr": 3.28, "Sr–Sr": 3.94}, "lowest_mixture_of_other_formulas": [{"formula": "LiSrAs", "space_group": "P6_3/mmc", "share_of_atoms": 0.6, "formation_energy_eV_per_atom": -1.21, "structure_is_by_analogy": true}, {"formula": "LiH", "space_group": "Fm-3m", "share_of_atoms": 0.4, "formation_energy_eV_per_atom": -0.468, "structure_is_from": "the Materials Project"}], "energy_above_that_mixture_meV_per_atom": 25}, "structure": {"cell": {"a": 4.236, "b": 11.128, "c": 7.307}, "sites": [["Li", "8f", 0, 0.1662, 0.0625], ["Sr", "4c", 0, 0.4343, 0.25], ["As", "4c", 0, 0.7154, 0.25], ["H", "4a", 0, 0, 0]], "relaxed_in": "r²SCAN", "before_relaxation": {"source": "a calculated one from the Alexandria database", "space_group": "Cmcm", "cell": {"a": 4.253, "b": 11.154, "c": 7.33}, "sites": [["Li", "8f", 0, 0.1653, 0.062], ["Sr", "4c", 0, 0.4343, 0.25], ["As", "4c", 0, 0.7153, 0.25], ["H", "4a", 0, 0, 0]]}}, "notes_on_the_results": {"notes": ["Through its 3 As and 1 H, Li shares edges with 3 Li and 5 Sr, and corners with 10 Li (Li–H/As–Li 110 to 180°) and 3 Sr. Through its 3 As and 4 H, Sr shares faces with 2 Sr, edges with 10 Li and 2 Sr, and corners with 6 Li and 8 Sr.", "The formation energy is relative to bcc Li, fcc Sr (ferromagnetic in r²SCAN, unlike the real metal; the moments lower that metal by about 8 meV per Sr atom), black As (not its usual form) and H₂ molecules.", "The LiSrAs in the mixture lies 3 meV per atom below a measured form, which is in space group Pnma (COD 4335613).", "No moments survive from a start with parallel spins.", "The band gap is indirect, from the zone-boundary point k = (0, 1, 0) to a point near k = (0.4, 0, 0). The least direct gap lies at Γ. Here k is in the reciprocal axes of the conventional cell."]}, "run_times": {"relaxation_and_ground_state": ["The learned potential PET-MAD, first guess at the structure, which DFT may not use (10 atoms): 11 s on 4 vCPUs (Intel Xeon).", "r²SCAN single point, 2 runs (10 atoms): 6 s (240 k-points) and 11 s (48 k-points, spin-polarised) on 4 vCPUs (Intel Xeon).", "r²SCAN relaxation (10 atoms, 48 k-points, 5 steps): 7 s on 4 vCPUs (Intel Xeon).", "r²SCAN single point with band energies, 2 runs (10 atoms, 48 k-points): 8 s (bands at 34 k-points) and 10 s (bands at 83 k-points) on 4 vCPUs (Intel Xeon).", "Together these used 3.5 vCPU-minutes."]}}